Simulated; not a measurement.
{"formula": "Zr2Ni3Sn2", "space_group": "R3m", "property": "Mössbauer parameters", "of": {"nucleus": "119Sn"}, "method": {"name": "r²SCAN", "program": "dft", "known_error": "In our tests its isomer shifts missed 27 measured ones by 0.12 mm/s on average, and its splittings were typically a quarter off, and too large for tin(II)."}, "notes": ["The parameters are for atoms at rest. Velocities are for the γ ray of 23.87 keV. The splitting has the sign of eQVzz, for the excited level's tabulated quadrupole moment Q of −132 mb (Stone, IAEA, INDC(NDS)-0833, 2021). A site's number counts its element's sites in the structure's order.", "The isomer shift is against CaSnO₃ or SnO₂, from the density at the nucleus by a straight line that is fitted to the measured shifts of 27 sites. How well it ranks similar crystals hasn't been tested.", "Spin–orbit coupling is left out, which can move the gradients at and beside Sn. In our tests it moved some heavy elements' by next to nothing, and Bi's in Bi₂Se₃ by over half."], "structure": {"cell": {"a": 4.373, "c": 21.562}, "sites": [["Zr", "3a", 0, 0, 0], ["Zr", "3a", 0, 0, 0.4936], ["Ni", "3a", 0, 0, 0.1211], ["Ni", "3a", 0, 0, 0.6218], ["Ni", "3a", 0, 0, 0.8779], ["Sn", "3a", 0, 0, 0.248], ["Sn", "3a", 0, 0, 0.746]], "relaxed_in": "r²SCAN", "starting_structure": "a calculated one from the Open Quantum Materials Database"}, "values": {"sites": {"Sn1": {"isomer_shift_mm_per_s": 1.28, "quadrupole_splitting_mm_per_s": -0.06, "Vzz_1e21_V_per_m2": 0.76, "asymmetry": 0, "Vzz_axis": "along c (towards a neighbouring Ni)"}, "Sn2": {"isomer_shift_mm_per_s": 1.5, "quadrupole_splitting_mm_per_s": -0.3, "Vzz_1e21_V_per_m2": 3.62, "asymmetry": 0, "Vzz_axis": "along c (towards a neighbouring Ni)"}}, "mean_isomer_shift_mm_per_s": 1.39}, "ground_state": {"method": "r²SCAN", "program": "dft", "energy_above_hull_meV_per_atom": 82, "magnetic_order": "none"}, "notes_on_the_results": {"notes": ["By Löwdin's projections, Sn1's valence shell holds 1.33 s and 3.30 p electrons, of which the p orbital along the axis of Vzz holds 1.11 electrons, and the two across it 1.10 each on average; Sn2's valence shell holds 1.37 s and 3.26 p electrons, of which the p orbital along the axis of Vzz holds 1.07 electrons, and the two across it 1.10 each on average. These counts move charge from anions to cations, so they compare only between sites with like neighbours, and to about 0.03 electron. In our tests an imbalance of under 0.2 electron followed the gradient poorly. In a few test crystals an s electron was worth about +3.6 mm/s of shift, and a p electron −0.4."]}, "run_times": {"this_property": ["r²SCAN single point with electric field gradients (7 atoms, 4,000 k-points): 34 s on 16 vCPUs (AMD EPYC).", "r²SCAN single point with electric field gradients (7 atoms, 1,728 k-points): 58 s on 4 vCPUs (AMD EPYC).", "r²SCAN single point (7 atoms, 864 k-points): 52 s on 4 vCPUs (AMD EPYC).", "Together these used 16 vCPU-minutes."]}}